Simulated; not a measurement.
{"material": "amorphous SiO₂/largely crystalline HfO₂ with an oxide layer of 75% Tl and 25% Sc", "family": "dipole layers between amorphous silica and largely crystalline hafnia", "design": {"dopant": "Sc", "codopant": "Tl", "share": 75}, "added_cations_1e14_per_cm2": {"Sc": 1.81, "Tl": 5.44}, "method": "Learned potentials made this structure. NEP89 quenched the two films, and PET-MAD relaxed them, and then, with every mass set to 25 u, melted the middle of the stack at 5000 K, held it at 3200 K for 4.5 ps, cooled it to 1400 K in 9 ps and then to 100 K, and relaxed it. r²SCAN at 500 eV (PAW, Γ point, dipole correction) then relaxed it for up to 12 steps, towards 0.12 eV/Å. Atoms tagged 0 stayed where the potentials put them, and those tagged 2 moved as one body. The undoped stacks' and crystalline oxides' values were calculated beforehand in the DFT code, with the same PAW files. A threshold shift is the vacuum step of a blank, which is the same stack with a layer of HfO₂, less this stack's.", "check_against_measurements": "This method missed its check: for six elements, differences between mean shifts were 0.32 V off, where 0.25 was allowed and predicting no change gives 0.44. That supports a large change's direction, and not its size. The other quantities are unchecked. Measured with Sc alone, in other stacks: −0.05 V for a whole film of its oxide, with fixed charge taken out (Adachi et al., ECS Transactions 11(4), 157, 2007). No measured shift was compared for Tl.", "limits": "There is no silicon channel, gate metal or fixed charge, and the layer was put at the interface by hand. The potentials have no explicit long-range electrostatics. PET-MAD's energies favour large dipoles more than r²SCAN's do, so it probably exaggerates differences between layers. The slab's free faces can set its gap. The melt's height is fixed by an assumed volume for each oxide, which the added thickness mostly repeats.", "note": "This is one small glass. Its step scatters from glass to glass by 0.6 to 1.2 V, depending on the layer, so only the mean of many is a prediction. A state's shares are as the DFT code divides it among the atoms, and another division would give other shares.", "zero_of_the_shifts": "The blank only adds HfO₂ to HfO₂, which should shift nothing, yet its vacuum step lies 0.26 ± 0.05 V from that of the stack with no layer, for an unknown cause. So the zero of these shifts is unsure by about that much, and those from the blank were mostly more negative than the measured ones.", "threshold_shift_of_all_cells_V": {"mean": -1.043, "standard_error": 0.072, "cells": 125, "mean_from_the_stack_with_no_layer": -0.776}, "r2SCAN": {"vacuum_step_hafnia_less_silica_eV": 0.071, "slab_gap_eV": 2.936, "highest_filled_state_shares": {"Si": 0.0, "O": 0.6, "Hf": 0.04, "Tl": 0.35, "Sc": 0.01}, "lowest_empty_state_shares": {"Si": 0.01, "O": 0.31, "Hf": 0.02, "Tl": 0.65, "Sc": 0.01}, "threshold_shift_V": -1.032, "largest_force_left_eV_per_angstrom": 0.117, "dopants": {"Sc": {"effective_coordination_number": 3.86, "oxygen_bond_angstrom": 1.991, "share_of_its_oxygens_on_Si": 0.12, "share_of_its_oxygens_on_Hf": 0.88}, "Tl": {"effective_coordination_number": 3.06, "oxygen_bond_angstrom": 2.577, "share_of_its_oxygens_on_Si": 0.22, "share_of_its_oxygens_on_Hf": 1.0}}, "Si_O_Si_bridges": 45, "oxygens_on_one_Si": 6, "O_O_bonds": 0}, "structure_from_the_learned_potentials": {"cell_angstrom": [10.5, 10.5, 29.0], "elements": "Si O Si O O Si Si O Si O O O O Si O Si O O O O Si O Si O O Si Si Si O O O O Si O O Si O O O Si O O O Si O Si O O O O O O O Si Si O O O O O O O Si Si Si O Si O O Si O O Hf Hf Hf Hf Hf O O O Hf Hf O Hf Hf O O O O O O Hf O O O O O O Hf Hf O Hf O O O O O O Hf O O O Hf O Hf O Hf Hf O O O O O Hf O Hf O O O O O Hf Hf O Hf Hf O O O O O O O O Tl O Tl Tl Sc O O O O Tl Tl Sc Tl O", "tags": "11110010100100000000010111100001010100101010001010110011000111111111001122212222211122112112121211111212111212122212112122121212122112212111212211111111111111", "positions_angstrom": [[7.182, 4.785, 9.041], [9.232, 5.144, 12.37], [0.808, 2.252, 10.881], [8.728, 8.029, 14.076], [0.617, 8.298, 5.719], [5.634, 7.336, 8.399], [5.52, 4.187, 11.492], [6.863, 6.361, 8.849], [7.868, 7.146, 15.121], [8.092, 10.269, 7.795], [0.619, 5.64, 5.854], [4.844, 7.643, 9.777], [3.835, 1.949, 5.228], [0.667, 4.243, 6.684], [4.625, 6.351, 7.573], [8.202, 0.136, 6.2], [4.425, 3.103, 7.47], [7.179, 9.641, 5.388], [0.771, 4.534, 8.283], [8.822, 2.155, 8.429], [4.677, 1.736, 8.308], [6.016, 4.076, 9.936], [8.435, 2.931, 7.062], [2.195, 9.583, 10.039], [6.77, 4.256, 12.504], [2.657, 9.413, 11.604], [3.694, 1.705, 11.3], [1.352, 7.004, 6.314], [7.817, 1.752, 6.077], [5.42, 7.312, 5.227], [9.778, 3.491, 6.362], [1.031, 1.424, 9.497], [3.579, 0.453, 5.871], [10.103, 1.54, 11.686], [2.006, 3.444, 6.252], [3.833, 6.753, 10.727], [9.753, 10.49, 5.72], [1.272, 7.04, 7.948], [3.304, 7.913, 11.741], [5.799, 8.831, 5.793], [2.199, 2.21, 11.712], [2.869, 7.014, 5.766], [0.398, 3.788, 10.802], [7.788, 0.97, 8.843], [6.238, 1.427, 8.632], [0.658, 9.84, 6.216], [8.528, 4.636, 9.901], [2.009, 0.063, 5.662], [0.071, 6.218, 10.229], [0.725, 9.852, 7.825], [7.895, 0.636, 10.408], [8.863, 9.941, 12.527], [3.978, 0.544, 7.449], [3.627, 3.347, 6.074], [9.772, 4.941, 10.86], [4.705, 2.825, 11.93], [5.976, 8.555, 7.386], [4.214, 4.76, 5.475], [7.401, 4.099, 7.585], [1.397, 9.533, 12.59], [6.351, 7.684, 15.403], [3.897, 1.782, 9.715], [8.12, 4.48, 13.422], [1.227, 5.917, 9.103], [9.242, 0.244, 11.227], [4.635, 5.576, 11.548], [0.918, 10.29, 9.341], [7.727, 5.655, 14.464], [4.566, 9.791, 5.31], [4.319, 6.324, 5.97], [8.647, 3.2, 14.21], [2.655, 5.986, 9.894], [6.936, 4.441, 22.241], [9.523, 2.688, 23.34], [4.273, 9.69, 23.333], [2.739, 1.328, 18.248], [9.526, 9.687, 23.337], [8.376, 0.941, 23.765], [5.527, 6.188, 21.757], [2.805, 6.19, 21.952], [1.689, 4.441, 22.244], [2.706, 4.695, 18.241], [4.082, 3.046, 18.294], [0.073, 2.73, 19.5], [9.522, 6.186, 23.339], [5.567, 4.443, 23.716], [9.027, 7.007, 19.405], [1.509, 4.395, 20.122], [0.317, 7.942, 23.706], [7.945, 0.605, 16.117], [6.696, 9.649, 18.04], [1.69, 7.941, 22.236], [10.095, 9.848, 10.168], [8.375, 4.441, 23.768], [0.919, 8.321, 15.192], [0.316, 4.436, 23.714], [6.459, 4.392, 20.043], [1.523, 2.926, 17.995], [10.379, 9.35, 13.908], [5.441, 9.604, 19.595], [4.481, 8.074, 18.687], [6.938, 7.935, 22.238], [0.288, 0.487, 14.944], [2.802, 2.692, 21.956], [6.429, 6.516, 17.854], [6.771, 0.862, 20.089], [3.844, 5.532, 19.548], [0.278, 2.683, 21.758], [5.588, 2.547, 19.579], [8.057, 6.186, 21.946], [6.692, 7.976, 20.141], [5.524, 2.698, 21.756], [6.94, 0.94, 22.238], [2.802, 9.691, 21.944], [0.368, 9.812, 19.572], [5.566, 0.942, 23.705], [8.114, 0.796, 18.234], [7.978, 7.969, 18.16], [8.376, 7.933, 23.765], [1.147, 7.979, 20.102], [8.052, 2.692, 21.951], [3.126, 7.944, 23.763], [9.505, 4.362, 19.482], [4.273, 2.692, 23.342], [1.663, 10.037, 17.998], [1.687, 0.94, 22.238], [8.728, 7.144, 16.487], [3.126, 0.939, 23.764], [3.043, 1.036, 16.279], [0.275, 9.692, 21.752], [5.567, 7.941, 23.709], [4.753, 7.31, 16.783], [5.612, 6.208, 19.68], [3.126, 4.444, 23.773], [4.275, 6.191, 23.342], [0.218, 6.085, 19.665], [5.525, 9.686, 21.749], [9.548, 2.16, 17.531], [9.336, 9.499, 18.266], [6.742, 2.347, 18.0], [0.282, 6.186, 21.759], [3.714, 5.636, 16.689], [0.316, 0.935, 23.712], [8.049, 9.688, 21.956], [5.907, 10.149, 14.838], [1.141, 5.929, 17.905], [2.035, 2.569, 14.736], [0.635, 5.978, 15.529], [2.095, 9.695, 16.09], [3.79, 8.753, 15.906], [1.553, 1.038, 20.049], [9.504, 0.997, 19.788], [3.759, 0.154, 11.849], [5.464, 2.956, 15.995], [7.508, 7.889, 11.894], [9.308, 1.781, 15.567], [8.225, 4.467, 17.436], [4.296, 0.756, 19.403]]}, "structure_after_r2SCAN": {"cell_angstrom": [10.5, 10.5, 29.0], "elements": "Si O Si O O Si Si O Si O O O O Si O Si O O O O Si O Si O O Si Si Si O O O O Si O O Si O O O Si O O O Si O Si O O O O O O O Si Si O O O O O O O Si Si Si O Si O O Si O O Hf Hf Hf Hf Hf O O O Hf Hf O Hf Hf O O O O O O Hf O O O O O O Hf Hf O Hf O O O O O O Hf O O O Hf O Hf O Hf Hf O O O O O Hf O Hf O O O O O Hf Hf O Hf Hf O O O O O O O O Tl O Tl Tl Sc O O O O Tl Tl Sc Tl O", "tags": "11110010100100000000010111100001010100101010001010110011000111111111001122212222211122112112121211111212111212122212112122121212122112212111212211111111111111", "positions_angstrom": [[7.199, 4.789, 9.05], [9.254, 5.092, 12.365], [0.82, 2.249, 10.873], [8.806, 8.009, 14.103], [0.617, 8.298, 5.719], [5.634, 7.336, 8.399], [5.538, 4.182, 11.499], [6.863, 6.361, 8.849], [7.993, 7.084, 15.153], [8.092, 10.269, 7.795], [0.619, 5.64, 5.854], [4.832, 7.647, 9.763], [3.835, 1.949, 5.228], [0.667, 4.243, 6.684], [4.625, 6.351, 7.573], [8.202, 0.136, 6.2], [4.425, 3.103, 7.47], [7.179, 9.641, 5.388], [0.771, 4.534, 8.283], [8.822, 2.155, 8.429], [4.677, 1.736, 8.308], [6.045, 4.069, 9.944], [8.435, 2.931, 7.062], [2.205, 9.573, 10.022], [6.776, 4.267, 12.519], [2.67, 9.408, 11.588], [3.707, 1.697, 11.298], [1.352, 7.004, 6.314], [7.817, 1.752, 6.077], [5.42, 7.312, 5.227], [9.778, 3.491, 6.362], [1.04, 1.42, 9.484], [3.579, 0.453, 5.871], [10.098, 1.547, 11.656], [2.006, 3.444, 6.252], [3.838, 6.745, 10.722], [9.753, 10.49, 5.72], [1.272, 7.04, 7.948], [3.306, 7.902, 11.736], [5.799, 8.831, 5.793], [2.208, 2.184, 11.703], [2.869, 7.014, 5.766], [0.429, 3.789, 10.777], [7.788, 0.97, 8.843], [6.238, 1.427, 8.632], [0.658, 9.84, 6.216], [8.561, 4.645, 9.876], [2.009, 0.063, 5.662], [0.091, 6.216, 10.239], [0.725, 9.852, 7.825], [7.899, 0.617, 10.403], [8.893, 9.945, 12.546], [3.978, 0.544, 7.449], [3.627, 3.347, 6.074], [9.794, 4.932, 10.86], [4.719, 2.82, 11.919], [5.976, 8.555, 7.386], [4.214, 4.76, 5.475], [7.401, 4.099, 7.585], [1.413, 9.544, 12.567], [6.486, 7.623, 15.46], [3.9, 1.782, 9.71], [8.15, 4.436, 13.422], [1.231, 5.916, 9.108], [9.25, 0.233, 11.229], [4.64, 5.564, 11.532], [0.923, 10.288, 9.345], [7.811, 5.607, 14.483], [4.566, 9.791, 5.31], [4.319, 6.324, 5.97], [8.644, 3.127, 14.179], [2.667, 5.977, 9.88], [7.141, 4.309, 22.264], [9.728, 2.556, 23.363], [4.478, 9.558, 23.356], [2.943, 1.19, 18.276], [9.731, 9.555, 23.36], [8.582, 0.809, 23.788], [5.732, 6.056, 21.78], [3.01, 6.058, 21.975], [1.894, 4.309, 22.267], [2.896, 4.556, 18.275], [4.271, 2.917, 18.337], [0.281, 2.598, 19.527], [9.728, 6.054, 23.362], [5.772, 4.311, 23.739], [9.219, 6.831, 19.387], [1.722, 4.265, 20.13], [0.522, 7.81, 23.729], [8.159, 0.454, 16.131], [6.881, 9.54, 18.054], [1.895, 7.809, 22.259], [10.1, 9.844, 10.164], [8.58, 4.309, 23.791], [1.003, 8.312, 15.156], [0.521, 4.304, 23.737], [6.659, 4.256, 20.048], [1.723, 2.782, 17.998], [10.429, 9.365, 13.94], [5.642, 9.474, 19.626], [4.671, 7.961, 18.716], [7.144, 7.803, 22.261], [0.374, 0.515, 14.917], [3.008, 2.56, 21.979], [6.607, 6.382, 17.87], [6.98, 0.73, 20.109], [4.033, 5.434, 19.557], [0.483, 2.551, 21.781], [5.799, 2.404, 19.594], [8.262, 6.054, 21.969], [6.904, 7.847, 20.147], [5.729, 2.566, 21.779], [7.145, 0.808, 22.261], [3.007, 9.559, 21.967], [0.568, 9.684, 19.596], [5.771, 0.81, 23.728], [8.318, 0.67, 18.258], [8.155, 7.847, 18.199], [8.582, 7.801, 23.788], [1.341, 7.851, 20.118], [8.257, 2.56, 21.974], [3.331, 7.812, 23.786], [9.714, 4.224, 19.524], [4.478, 2.56, 23.365], [1.833, 9.917, 18.008], [1.892, 0.808, 22.261], [8.893, 7.049, 16.49], [3.331, 0.807, 23.786], [3.254, 0.882, 16.302], [0.48, 9.56, 21.775], [5.772, 7.809, 23.732], [4.917, 7.166, 16.831], [5.813, 6.057, 19.715], [3.331, 4.312, 23.796], [4.48, 6.059, 23.365], [0.424, 5.965, 19.69], [5.73, 9.554, 21.772], [9.73, 2.051, 17.544], [9.515, 9.361, 18.326], [6.93, 2.21, 18.002], [0.487, 6.054, 21.782], [3.94, 5.454, 16.71], [0.522, 0.803, 23.735], [8.254, 9.556, 21.979], [5.997, 10.169, 15.088], [1.339, 5.801, 17.915], [2.177, 2.45, 14.864], [0.765, 5.954, 15.55], [2.261, 9.574, 16.105], [3.897, 8.566, 15.947], [1.765, 0.908, 20.064], [9.709, 0.877, 19.811], [3.786, 0.138, 11.825], [5.578, 3.1, 16.053], [7.245, 8.091, 12.167], [9.391, 1.765, 15.581], [8.425, 4.363, 17.517], [4.504, 0.622, 19.417]]}, "run_times": ["melt and quench of 2 cells with the learned potential PET-MAD, 64 runs (158 atoms): 2,250 to 5,019 s each on 4 vCPUs (AMD EPYC, Intel Xeon).", "r²SCAN relaxation, 125 runs (158 atoms): 89 to 966 s each on 16 vCPUs (AMD EPYC, Intel Xeon).", "HSE06 single point, 4 runs (158 atoms): 521 to 695 s each on 16 vCPUs (AMD EPYC, Intel Xeon)."]}